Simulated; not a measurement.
{"formula": "Rh2Sn", "space_group": "Pnma", "property": "magnetic ground state among collinear orders", "method": {"name": "r²SCAN", "program": "dft", "known_error": "On metals with no moment on V to Ni or in an f shell in our tests, it told rightly whether a magnet has a net moment or is an antiferromagnet in 4 of 7, gave moments to 7 of 18 that have no magnetic order, and made weak magnets' moments several times too large."}, "notes": ["The moments are spins alone, and a site's is that within a sphere whose radius is about 0.4 of its atom's shortest bond.", "A label such as Rh1 counts that element's sites, in the structure's order.", "The values with spin–orbit coupling rest on a further run, with no atom moved and the spins started along c. All the others leave it out.", "The polarisation is averaged over about 0.1 eV."], "caution": "Some of these results are doubtful; see the notes after them.", "values": {"magnetic_order": "ferromagnetic", "kind_of_order_is_decided_in_this_method": false, "net_moment_μB_per_formula_unit": 0.32, "magnetisation_T": 0.08, "site_moments_μB": {"Rh1": 0.21, "Rh2": 0.15}, "spin_polarisation_at_fermi_level_percent": 25, "with_spin_orbit": {"sizes_of_spin_moments_μB": {"Rh": 0.18}, "net_spin_moment_μB_per_formula_unit": 0.32}, "without_it_on_the_same_k_points": {"sizes_of_spin_moments_μB": {"Rh": 0.19}, "net_spin_moment_μB_per_formula_unit": 0.34}, "list_of_orders": [{"order": "parallel spins", "energy_meV_per_magnetic_atom": 0}, {"order": "no moments", "energy_meV_per_magnetic_atom": 3.7}]}, "structure": {"cell": {"a": 5.544, "b": 4.235, "c": 8.039}, "sites": [["Rh", "4c", 0.0463, 0.25, 0.2245], ["Rh", "4c", 0.1688, 0.25, 0.5694], ["Sn", "4c", 0.1907, 0.25, 0.8988]], "relaxed_in": "r²SCAN", "starting_structure": "a measured one from the Crystallography Open Database"}, "ground_state": {"method": "r²SCAN", "program": "dft", "energy_above_hull_meV_per_atom": 0}, "notes_on_the_results": {"notes": ["By their coarse meshes of k-points, the list's energies can be several meV off.", "The magnetic order is undecided, since the lowest states are too close to rank with confidence. One of them has no moments, and the values are for another. DFT often gives a metal weak moments that the real one lacks, so this one's may not be real.", "This is the lowest state found from 53 collinear starts. The list's distances and energies, per Rh, are from rougher runs with fewer k-points, on the structure relaxed from parallel spins. With the full k-points, and relaxed only where that promised a gain, the best other state lies 3.9 meV per Rh higher."]}}